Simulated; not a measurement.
{"formula": "SrNb(BO3)2", "space_group": "P-1", "property": "Bader charges", "method": {"name": "r²SCAN, with Bader's analysis of the density", "program": "our DFT code", "known_error": "In our tests on over 100 crystals, our DFT code's and VASP's mean charges of an element differed by 0.01 e in the median, and by about 0.3 e at most, in perchlorates, where our DFT code's match a calculation with all the electrons."}, "notes": ["A Bader charge is not an oxidation state: in a salt it's usually smaller, and in an alloy it also counts how the atoms share the space.", "Our own script averages the atoms' charges, and gives any maximum of the density on a bond between two like atoms of a non-metal or metalloid to those atoms.", "The remaining notes are on the crystal's structure and ground state.", "r²SCAN can choose the wrong magnetic order, or give one to a crystal that really has none."], "caution": "The crystal's structure or ground state is in some doubt; see the notes after the results.", "values": {"mean_charges_e": {"Sr": 1.7, "Nb": 2.59, "B": 2.42, "O": -1.52}, "mean_basin_volumes_Å3": {"Sr": 17.0, "Nb": 10.4, "B": 1.6, "O": 14.8}}, "structure": {"cell": {"a": 4.942, "b": 4.985, "c": 6.171, "alpha": 66.95, "beta": 89.84, "gamma": 61.45}, "sites": [["Sr", "1a", 0, 0, 0], ["Nb", "1f", 0.5, 0, 0.5], ["B", "2i", 0.2344, 0.52, 0.7147], ["O", "2i", 0.0612, 0.4288, 0.2798], ["O", "2i", 0.296, 0.7664, 0.711], ["O", "2i", 0.4812, 0.2206, 0.7287]], "relaxed_in": "r²SCAN", "starting_structure": "a calculated one from the Alexandria database"}, "ground_state": {"method": "r²SCAN", "program": "our DFT code", "energy_above_hull_meV_per_atom": 71, "magnetic_order": "ferromagnetic", "kind_of_order_is_decided_in_this_method": false}, "notes_on_the_results": {"notes": ["The remaining notes are on the crystal's structure and ground state.", "The magnetic order is undecided, since the lowest states are too close to rank with confidence.", "The gap depends on the order: in r²SCAN and on the same k-points, another state, with opposed spins and no net moment, has a gap that is 0.07 eV wider.", "Without a U, the gap in r²SCAN of a compound with moments on an open d shell can be several times too narrow."]}, "run_times": {"this_property": ["Our DFT code, r²SCAN single point with Bader charges (10 atoms, 384 k-points, spin-polarised): 31 s on 16 vCPUs (AMD EPYC)."]}}